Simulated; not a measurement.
{"formula": "CaZrO3", "space_group": "Pnma", "property": "the elastic constants, and the bulk, shear and Young's moduli, in a hybrid", "method": {"name": "small strains in a hybrid, starting from the crystal as relaxed in r²SCAN0", "program": "dft", "run_in": "r²SCAN0", "as_run": ["The DFT code strained the relaxed crystal in r²SCAN0. Its stresses are corrected for a coarse k-mesh by runs of r²SCAN."], "in_general": "The crystal is strained slightly along each independent direction, in the hybrid that relaxed it and its own magnetic order. Each cell's atoms are relaxed on a coarse k-mesh, and r²SCAN's change of stress on a fine one corrects for that, except in a magnetic or correlated insulator, or where a strain nearly closes r²SCAN's gap. The moduli are Hill's means at 0 K. The DFT code relaxes the crystal and each strained cell's atoms, and gives the stresses. Our own scripts combine them and fit the constants."}, "notes": ["The DFT code strained the relaxed crystal in r²SCAN0. Its stresses are corrected for a coarse k-mesh by runs of r²SCAN."], "values": {"bulk_modulus_in_GPa": 172, "shear_modulus_in_GPa": 100, "Young's_modulus_in_GPa": 251}, "structure": {"cell": {"a": 5.742, "b": 7.978, "c": 5.559}, "sites": [["Ca", "4c", 0.051, 0.25, 0.4865], ["Zr", "4a", 0, 0, 0], ["O", "4c", 0.4588, 0.25, 0.6063], ["O", "8d", 0.2007, 0.5565, 0.6982]], "relaxed_in": "r²SCAN0", "starting_structure": "a measured one from the Crystallography Open Database"}, "notes_on_the_results": {"notes": ["Elastic constants in GPa (atoms relaxed under strains of about 1%, x along a and y in the plane of a and b): C₁₁ = 328, C₁₂ = 95.7, C₁₃ = 124, C₂₂ = 311, C₂₃ = 95.0, C₃₃ = 285, C₄₄ = 90.1, C₅₅ = 105, C₆₆ = 102.", "A polycrystal, by Hill's mean: bulk modulus 172 GPa, shear modulus 99.6 GPa, Young's modulus 251 GPa, Poisson's ratio 0.26.", "Held at r²SCAN0's lattice and not its own, and with its atoms relaxed, r²SCAN gives a bulk modulus of 172 GPa and a shear modulus of 95.1 GPa."]}, "run_times": {"this_calculation": ["r²SCAN relaxation in a fixed cell for the elastic constants, 7 runs (20 atoms, 72 k-points): from 11 s to 23 s (both of those: 4 steps) on 16 vCPUs, summing to 1.7 min.", "r²SCAN0 relaxation in a fixed cell for the elastic constants, 6 runs (20 atoms, 18 k-points, 3 steps): 19 to 56 s each on 16 vCPUs (AMD EPYC), summing to 3.2 min.", "r²SCAN single point for the elastic constants, 12 runs (20 atoms): from 5 s (18 k-points) to 13 s (72 k-points) on 4 vCPUs (AMD EPYC), summing to 1.8 min.", "Together these used 86 vCPU-minutes."]}}